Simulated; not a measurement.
{"formula": "La6Sn2Te3Se", "space_group": "C2/m", "property": "plasma frequency and Fermi velocity", "method": {"name": "r²SCAN+rVV10", "program": "The DFT code and BoltzTraP2 26.3.1", "known_error": "In our tests on 28 metals, its plasma frequencies missed the measured ones by 13% in the median and were mostly too high, most of all in the magnets Fe and FeSn, at 1.7 and 2.6 times the measured."}, "notes": ["BoltzTraP2 interpolated the bands from 1132 irreducible k-points. The sums over the Fermi surface are at 300 K, without spin–orbit coupling. The plasma frequency is Drude's, unscreened. All electrons are taken to have one mean free path λ, which isn't calculated. Correlations that make electrons heavier are left out."], "structure": {"cell": {"a": 19.919, "b": 4.571, "c": 9.117, "beta": 103.69}, "sites": [["La", "4i", 0.162, 0, 0.5873], ["La", "4i", 0.1689, 0, 0.0773], ["La", "4i", 0.4977, 0, 0.2605], ["Sn", "4i", 0.3353, 0, 0.1707], ["Te", "2a", 0, 0, 0], ["Te", "4i", 0.333, 0, 0.6658], ["Se", "2c", 0, 0, 0.5]], "relaxed_in": "r²SCAN+rVV10", "starting_structure": "a calculated one from the Alexandria database"}, "values": {"plasma_frequency_eV": 3.02, "rms_fermi_velocity_1e5_m_per_s": 5.58, "resistivity_times_mean_free_path_1e-16_ohm_m2": 31.1, "lowest_plasma_frequency_eV": 2.94, "highest_plasma_frequency_eV": 3.13, "resistivity_times_mean_free_path_along_best_axis_1e-16_ohm_m2": 29.7, "resistivity_times_mean_free_path_along_worst_axis_1e-16_ohm_m2": 33.1}, "ground_state": {"method": "r²SCAN+rVV10", "program": "dft", "energy_above_hull_meV_per_atom": 19, "magnetic_order": "none"}, "notes_on_the_results": {"notes": ["The plasma frequency is 3.13 eV at 18° from [101], 2.99 along b and 2.94 at 23° from [10−1], with a root mean square of 3.02. On their own k-mesh, these sums have 0.38 states per eV and atom at the Fermi level.", "The resistivity times λ is 29.7 × 10⁻¹⁶ Ω m² at 24° from the normal to the ab plane, 30.7 along b and 33.1 at 2° from [10−1], with a harmonic mean of 31.1."]}, "run_times": {"this_property": ["r²SCAN+rVV10 single point with band energies, 7 runs (12 atoms, 135 k-points): from 20 s (bands at 58 k-points) to 91 s (bands at 1,132 k-points) on 16 vCPUs (AMD EPYC), summing to 5.2 min.", "BoltzTraP2, band interpolation and Boltzmann transport, 4 runs (12 atoms, 4 bands): from 3 s (58 irreducible k-points) to 6 s (1,132 irreducible k-points) on 4 vCPUs (AMD EPYC), summing to 16 s.", "Together these used 83 vCPU-minutes."]}}